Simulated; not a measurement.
{"formula": "RbAcSiTe4", "space_group": "P2_1/m", "property": "Bader charges", "method": {"name": "r²SCAN+rVV10, with Bader's analysis of the density", "program": "our DFT code", "known_error": "In our tests on over 100 crystals, our DFT code's and VASP's mean charges of an element differed by 0.01 e in the median, and by about 0.3 e at most, in perchlorates, where our DFT code's match a calculation with all the electrons."}, "notes": ["A Bader charge is not an oxidation state: in a salt it's usually smaller, and in an alloy it also counts how the atoms share the space.", "Our own script averages the atoms' charges, and gives any maximum of the density on a bond between two like atoms of a non-metal or metalloid to those atoms.", "The values leave out spin–orbit coupling.", "The remaining notes are on the crystal's structure and ground state.", "The gap in r²SCAN+rVV10 is typically 20 to 30% too narrow, by our tests.", "With spin–orbit coupling a gap in r²SCAN+rVV10 is usually too narrow, so it needn't be nearer the real one than the gap without."], "structure": {"cell": {"a": 7.409, "b": 7.589, "c": 9.904, "beta": 108.37}, "sites": [["Rb", "2e", 0.238, 0.25, 0.4351], ["Ac", "2e", 0.2659, 0.25, 0.9456], ["Si", "2e", 0.7071, 0.25, 0.8101], ["Te", "2e", 0.8943, 0.25, 0.0713], ["Te", "2e", 0.9002, 0.25, 0.6453], ["Te", "4f", 0.4859, 0.509, 0.7658]], "relaxed_in": "r²SCAN+rVV10", "starting_structure": "a calculated one from the Alexandria database"}, "values": {"mean_charges_e": {"Rb": 0.82, "Ac": 1.93, "Si": 0.95, "Te": -0.92}, "mean_basin_volumes_Å3": {"Rb": 30.2, "Ac": 27.5, "Si": 15.0, "Te": 47.8}}, "ground_state": {"method": "r²SCAN+rVV10", "program": "our DFT code", "energy_above_hull_meV_per_atom": 0, "magnetic_order": "none"}, "run_times": {"this_property": ["Our DFT code, r²SCAN+rVV10 single point with Bader charges (14 atoms, 72 k-points): 14 s on 16 vCPUs (AMD EPYC)."]}}